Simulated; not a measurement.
{"material": "amorphous Hf₇₀La₂₃Al₇ oxynitride with 43% N", "nominal_atomic_percent": {"Al": 2.77, "Hf": 27.75, "La": 9.12, "N": 25.95, "O": 34.4}, "how_its_cells_were_made": "The learned potential PET-MAD-S 1.6 cooled 6 melts of about 100 atoms (starting temperature 4400 to 4500 K) at 97 to 99 K/ps, with its pressure corrected to DFT's, to 45% of their starting temperature, and then to 300 K in a few ps. VASP, in r²SCAN+rVV10 without spin, then relaxed each glass's atoms and volume at 0 K. Springs kept the hot anions from pairing. So fast a quench leaves more disorder than a real glass has, and the composition may really crystallise or unmix.", "cell": "Number 6 of 6. One cell's values scatter about the glass's.", "atoms_in_the_cell": {"Al": 3, "Hf": 28, "La": 9, "N": 26, "O": 35}, "structure": {"method": "A learned potential's quench, last relaxed in r²SCAN+rVV10 by our DFT code.", "cubic_cell_side_angstrom": 11.253, "positions_angstrom": {"Al": [[4.28, 1.78, 6.61], [10.51, 1.14, 1.6], [10.16, 11.0, 10.68]], "Hf": [[8.17, 10.65, 2.7], [3.18, 9.76, 5.17], [2.56, 6.95, 6.43], [10.57, 10.0, 4.6], [0.37, 5.47, 8.93], [10.36, 7.19, 6.46], [7.69, 6.22, 8.75], [5.35, 4.82, 6.4], [7.84, 0.85, 6.33], [10.02, 2.48, 3.91], [7.57, 9.44, 9.69], [1.93, 0.95, 10.46], [10.2, 7.8, 10.72], [9.92, 10.5, 7.74], [4.08, 1.89, 1.4], [8.17, 7.58, 2.04], [5.21, 10.11, 1.25], [7.27, 4.82, 3.38], [5.8, 4.72, 0.59], [8.89, 4.37, 6.51], [2.92, 7.09, 11.01], [5.44, 0.43, 4.29], [3.76, 3.74, 3.92], [0.98, 4.23, 5.85], [10.36, 2.61, 9.08], [1.52, 8.98, 8.61], [1.75, 1.18, 4.31], [7.28, 1.86, 0.8]], "La": [[3.31, 3.8, 9.3], [1.51, 4.07, 1.32], [0.09, 6.55, 3.34], [7.11, 8.59, 6.2], [9.2, 4.62, 0.46], [4.25, 6.83, 2.89], [1.92, 9.8, 1.7], [6.69, 2.45, 8.88], [4.53, 10.03, 8.43]], "N": [[2.17, 5.09, 4.44], [2.86, 8.87, 7.01], [10.63, 5.37, 5.44], [9.74, 9.53, 9.66], [5.62, 2.64, 11.19], [6.36, 0.45, 2.04], [10.59, 2.97, 2.02], [9.4, 9.01, 3.14], [2.5, 2.35, 2.85], [6.56, 6.17, 1.94], [6.01, 1.57, 6.09], [6.93, 4.48, 7.66], [6.77, 8.04, 8.54], [7.65, 10.77, 7.89], [9.9, 0.54, 3.26], [3.36, 0.69, 5.45], [0.72, 7.18, 7.76], [7.45, 3.52, 1.83], [5.52, 5.12, 4.46], [3.47, 0.05, 0.73], [0.37, 2.44, 5.13], [8.43, 6.42, 6.77], [0.39, 0.23, 0.44], [1.31, 10.44, 3.98], [9.71, 6.32, 9.49], [2.74, 2.68, 0.02]], "O": [[4.32, 6.32, 7.06], [3.96, 8.42, 1.05], [4.15, 4.46, 2.04], [7.41, 10.94, 4.59], [10.6, 4.11, 7.73], [8.4, 3.46, 4.77], [1.79, 5.5, 10.32], [0.17, 8.07, 4.97], [10.11, 6.78, 1.21], [9.4, 9.02, 6.28], [5.02, 2.18, 3.41], [10.34, 0.64, 9.18], [3.04, 7.8, 4.61], [3.89, 3.46, 6.13], [2.42, 10.74, 9.22], [4.35, 5.66, 10.79], [0.98, 8.26, 10.68], [9.8, 0.27, 5.93], [0.47, 10.04, 7.28], [5.98, 10.24, 10.6], [1.92, 4.89, 7.57], [10.96, 3.98, 10.42], [2.06, 6.68, 1.68], [8.75, 2.38, 7.49], [7.18, 5.07, 10.4], [5.15, 9.88, 5.84], [6.77, 9.05, 2.3], [8.22, 8.22, 0.07], [4.33, 1.77, 8.38], [1.16, 2.27, 9.07], [3.34, 8.24, 9.48], [4.25, 10.18, 3.28], [8.97, 0.28, 0.73], [8.83, 6.05, 3.35], [8.61, 2.49, 10.41]]}}, "density": {"method": "The volume that VASP's r²SCAN+rVV10 gave after the learned potential's quench.", "known_error": "It was 4% from the measured density (root mean square) in 45 oxide glasses and dense films.", "g_per_cm3": 8.45}, "thermal_conductivity": {"method": "Calculated by the harmonic theory of Allen and Feldman, in r²SCAN+rVV10 without spin, by our plane-wave PAW DFT code. That relaxed the cell's atoms again at its volume, to 0.003 eV/Å, and found its force constants by perturbation theory, at 500 eV and Γ. They were interpolated to 4×4×4 wavevectors, with the long-ranged forces of the Born charges. A mode's diffusivity sums its couplings to the others by the heat flux, and we gave that sum's delta function a Gaussian's standard deviation of 1 meV, which is four spacings of the lower half of the modes. The modes have Bose–Einstein statistics, and the structure is frozen at every temperature. Anharmonicity, the long free paths of sound waves, any electrons' heat and a film's interfaces are left out.", "known_error": "It usually reads low, and it failed its check on films. For about 55 bulk oxide glasses at room temperature, it gave a median 0.8 of the measured value, and 0.65 to 1.1 for eight in ten. About a quarter of those were measured as diffusivities, which we multiplied by our own heat capacities. For 19 oxide and nitride films the median was 0.8 too, but that range was 0.5 to 1.6, and it predicted the changes between one laboratory's films no better than assuming none. In–Zn and In–Ga–Zn oxides read 0.45 to 0.75, and no oxide of Hf or Zr could be checked. Other temperatures are nearly unchecked, and the cold values can be much lower still, as Si₃N₄'s was at 100 K.", "at_300_k_w_per_m_k": 0.713, "along_x_y_and_z_at_300_k_w_per_m_k": [0.707, 0.749, 0.682], "by_temperature_w_per_m_k": {"100 K": 0.376, "150 K": 0.5, "200 K": 0.595, "250 K": 0.663, "300 K": 0.713, "400 K": 0.774, "500 K": 0.809, "600 K": 0.829}}, "dielectric_response": {"method": "Perturbation theory in r²SCAN+rVV10 by our DFT code, on a shifted 2×2×2 mesh, with the ions' part from the harmonic modes at Γ. One soft mode can dominate that part in a cell.", "known_error": "These weren't themselves checked against measurements. In 356 oxide cells both constants were a median 2% above those of a method in VASP, whose static constant erred by about 25% against measured oxides. That one was 1.6 to 1.8 times too high for five of nine films with much La or Zr, and only 0.4 to 0.6 of the four highest measured constants, those of Nb₂O₅, SrTa₂O₆, LaLuO₃ and a bismuth borate.", "electronic_dielectric_constant": 5.41, "static_dielectric_constant": 22.7, "mean_born_charges_e": {"Al": 2.61, "Hf": 4.63, "La": 4.18, "N": -3.13, "O": -2.68}}, "run_times": ["r²SCAN+rVV10 relaxation, perturbation theory with a field and Allen–Feldman sums in our DFT code (101 atoms): 954 s on 16 vCPUs (AMD EPYC)."]}